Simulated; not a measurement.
{"property": "binding of a point defect to a dislocation", "host": "ZnS", "host_structure": "zinc-blende", "dislocation": "perfect screw dislocation", "burgers_vector": "1/2⟨110⟩, 3.81 Å long", "line": "⟨110⟩", "form": "shuffle set, in the middle of a six-membered ring (rings as seen along the line)", "defect": "Se in place of S", "series": ["Substitutes for S, and its vacancy, at the perfect screw dislocation (shuffle set) in ZnS, by defect", "Se in place of S at the dislocations of ZnS, by dislocation"], "definition": "The defect's energy in the perfect crystal less that at its best place found at the core, each over the same cell without it, so that a positive value means attraction. The defect is defined by the atoms added and removed, and may take any shape. The main value has the Fermi level at the middle of each method's own gap, and on each side the charge that HSE06 makes stable there, among those found. The cores' own bands keep their filling.", "cell": "A periodic cell of 576 atoms, 15.2 Å long along the line, has two straight dislocations of opposite sign. Each lies 19 Å from the nearest other, and the cell was strained to cancel its mean stress, except along the line. They were begun undissociated, and the cell is too small for widely split partials. One dislocation takes the defect.", "method": "Plane-wave PAW DFT in our DFT code, at 0 K, with no vibrations or spin–orbit coupling. Every run has a cutoff of 330 eV (the middle of its fade, and below the program's default for many elements) and Gaussian smearing of 0.01 eV. r²SCAN relaxed the structures, at its own lattice. The values in HSE06 and a dielectric-dependent r²SCAN hybrid (18.4% exact exchange, which is 1/ε∞ in r²SCAN) are single points on those. Each supercell's energy follows our DFT code's search for lower electronic states, magnetic ones included. The reference is a perfect supercell of 576 atoms with the same length along the line. Forces are under 0.02 eV/Å, at the k-point (¼, ¼, ¼). Charged cells have Kumagai and Oba's correction, with r²SCAN's static permittivity (a mean of 8.5), and the two cells are aligned by the potential at the atoms farthest from the cores. A charge counts only where our own test finds its carriers bound to the defect, and not spread through the cell or along a core. A carrier that only a hybrid's own relaxation would trap is missed.", "search": "At the core the learned potential PET-MAD made 56 relaxations, from unlike sites and from random leaps. At each charge of the main search another learned potential relaxed 33 starts. DFT relaxed 16 structures: the lowest of those and some sites picked for their strain or bonding, and at other charges its own lowest and some with a bond opened. The perfect crystal was searched likewise, with 3 in DFT.", "known_errors": "This kind of calculation missed its small check against measurements. In Si, r²SCAN binds neutral O 44% and neutral B 90% more strongly than measured, and neutral Au 53% more weakly, though measurements average over sites. A weaker check of sites, mostly against images of nitride alloys, passed with 9 of 10: in eight cases in GaN, AlN and diamond (four from one experiment) r²SCAN puts the solute on the observed side of the core, as its size alone would, and in GaN it picks the dislocation that gathers more Al, but not the one that gathers more Mg. Binding energies in other hosts, and the charge levels, are unchecked. In 15 repeats, a cell with 1.8 times the atoms changed r²SCAN's binding by 0.025 eV (3%) on average, and by up to 0.08 eV (20%) for a charged dopant in GaAs. In 5, a longer line changed it by 0.016 eV (1%) on average. In 29 random cases, two searches from different seeds, one twice as wide and neither with exchanges of atoms, gave main values within 0.05 eV in 25. For a vacancy and an interstitial in SiC they differed by 0.6 and 0.7 eV (19 and 66%). In 6 cases the energy at some charge differed by over 0.1 eV, so the other charges and the levels are less sure. On 67 bindings in 14 semiconductors, r²SCAN in VASP differed by 0.024 eV (2%) on average, and at most by 0.18 eV (43%), for Cu in InP. That leaves out five in which VASP ended in another spin state, and those in which it gave no value. In 58 tests of r²SCAN, PBEsol and RPBE on small cells, these settings gave forces within 0.5% of those at 600 eV with the default cores.", "charge": {"at_the_core": 0, "in_the_perfect_crystal": 0}, "binding_energy_eV": {"r²SCAN": 0.1, "HSE06": 0.1, "dielectric-dependent r²SCAN hybrid": 0.1}, "agreement": "All find attraction. They span 0.00 eV, or 0% of their mean size.", "by_charge": {"+2": {"r²SCAN at the core": "1 S + 2 Zn at 2.28–2.55 Å, 0.0 μB, but not stable while the clean core is neutral, so the core itself may hold these carriers", "r²SCAN in the perfect crystal": "leaves holes in a band"}, "+1": {"r²SCAN at the core": "leaves holes in a band", "r²SCAN in the perfect crystal": "not calculated"}, "0": {"r²SCAN at the core": "4 Zn at 2.38–2.61 Å, 0.0 μB", "r²SCAN in the perfect crystal": "4 Zn at 2.42 Å, 0.0 μB", "binding_eV": {"r²SCAN": 0.1, "HSE06": 0.1}}, "−2": {"r²SCAN at the core": "leaves electrons in a band", "r²SCAN in the perfect crystal": "leaves electrons in a band"}}, "charge_levels": {"about": "Transitions between the charges that count, in eV above the perfect crystal's valence edge, so with no shallow, hydrogen-like ones. HSE06 has only the charges that r²SCAN makes stable, or nearly so, in or near its gap, at the core or in the crystal. The core's are given only within the window in which the clean core stays neutral, as judged by the clean array's bands and by opening a bond to trap two carriers. Here it's narrowed by a deeper trap, which separate runs found by relaxing a guest's charged form without the guest.", "r²SCAN": {"crystal's_gap": 2.71, "in_the_perfect_crystal": "none found", "window": [0.12, 2.52], "at_the_core": "none found", "binding_eV_with_the_Fermi_level_at_the_window's_ends": [0.1, 0.1]}, "HSE06": {"crystal's_gap": 3.38, "in_the_perfect_crystal": "none found", "window": [0.43, 3.19], "at_the_core": "none found", "binding_eV_with_the_Fermi_level_at_the_window's_ends": [0.1, 0.1]}}, "by_place": {"about": "r²SCAN's binding at each unlike place that it relaxed, with the charge 0 there and in the perfect crystal.", "columns": ["x from the core's middle (Å)", "y", "the clean site's volume (% over the crystal's)", "nearest atoms", "binding (eV)"], "rows": [[1.3, 1.3, 0.3, "4 Zn at 2.38–2.61 Å", 0.1], [-0.7, -1.6, 0.5, "4 Zn at 2.38–2.61 Å", 0.09], [-2.1, 1.5, 1.0, "4 Zn at 2.45–2.51 Å", 0.07], [0.1, 4.5, 0.6, "4 Zn at 2.40–2.48 Å", 0.03], [2.5, -1.7, -2.6, "4 Zn at 2.42–2.47 Å", 0.01], [-10.9, 7.6, 0.0, "4 Zn at 2.42–2.43 Å", 0.0, "between the dislocations"]]}, "structures_in_r²SCAN": {"about": "Of the main states. Atoms are given in Å from the guest, with z along the line, and at the core y normal to {111}. The crystal's nearest neighbours are 2.33 Å apart. A Löwdin charge depends on its basis, and suits only a comparison of the two places.", "clean_core": {"period_ang": 3.81, "in_7.62_ang_of_line": {"rings_of_3_4_5_or_7_atoms": {}, "atoms_without_their_four_usual_neighbours": {}}, "shortest_and_longest_bonds_ang": {"Zn–S": [2.28, 2.53]}, "least_and_greatest_bond_angle_deg": [91, 132]}, "at_the_core": {"ang_from_the_core's_middle": 1.8, "clean_site's_Voronoi_volume_percent_over_the_crystal's": 0.3, "clean_site's_neighbours": {"Zn": 4}, "electron's_potential_energy_at_the_clean_site_over_the_far_atoms'_eV": 0.1, "nearest_atoms": "4 Zn at 2.38–2.61 Å", "ang_off_its_site": 0.04, "host_atoms_that_moved_over_0.3_bonds": 0, "Lowdin_charge_e": -1.07, "moment_added_to_the_cell_muB": 0.0, "atoms": ["Se 0.00 0.00 0.00", "Zn -1.20 0.90 -1.85", "Zn 2.26 0.87 -0.26", "Zn 0.13 -2.29 -1.06", "Zn -1.22 0.93 2.11", "S 1.29 -3.06 0.86", "S -3.35 0.17 -1.07", "Zn 0.12 -2.22 2.76", "S 3.35 0.06 1.62", "S 0.00 0.01 3.80", "S -1.15 3.22 -1.71", "Zn -3.21 -2.10 -0.26", "S 0.01 0.00 -3.87", "S 2.18 3.20 -0.03", "S -1.99 -2.91 1.81", "S 3.35 0.07 -2.22", "S -1.15 3.24 2.13", "S -2.00 -2.93 -2.01"]}, "in_the_perfect_crystal": {"nearest_atoms": "4 Zn at 2.42 Å", "ang_off_its_site": 0.0, "host_atoms_that_moved_over_0.3_bonds": 0, "Lowdin_charge_e": -1.08, "moment_added_to_the_cell_muB": 0.0, "relaxation_volume_from_the_cell's_pressure_ang3": 5.9, "atoms": ["Se 0.00 0.00 0.00", "Zn -1.14 0.81 -1.98", "Zn -1.14 0.81 1.98", "Zn 0.00 -2.42 0.00", "Zn 2.29 0.81 0.00", "S 0.00 0.00 3.83", "S 0.00 0.00 -3.83", "S 3.32 0.00 1.92", "S 2.21 3.14 0.00", "S 1.11 -3.13 1.92", "S 1.11 -3.13 -1.92", "S -2.22 -3.13 0.00", "S 3.32 0.00 -1.92", "S -1.11 3.14 1.92", "S -1.11 3.14 -1.92", "S -3.33 0.00 1.92", "S -3.33 0.00 -1.92"]}}, "run_times": ["r²SCAN relaxation of the host alone in the dipole's cell, with a search for lower electronic states, in our DFT code (576 atoms): 40 s on one H100.", "a search of a defect's sites and shapes, with the learned potential PET-MAD, 2 runs (576 atoms): 213 to 219 s each on 16 vCPUs (AMD EPYC 9755).", "r²SCAN relaxation of the defect in the dipole's cell, with a search for lower electronic states, in our DFT code, 16 runs (576 atoms): 42 to 88 s each on one H100.", "relaxations with a learned potential, and not DFT, 7 runs (576 atoms): 4 to 8 s each on one shared H100.", "r²SCAN relaxation of the host after the guest has left, in the dipole's cell, with a search for lower electronic states, in our DFT code (576 atoms): 56 s on one H100.", "HSE06 single point of the defect in the dipole's cell, with a search for lower electronic states, in our DFT code, 3 runs (576 atoms): 102 to 108 s each on one H100.", "HSE06 single point of the host alone in the dipole's cell, with a search for lower electronic states, in our DFT code (576 atoms): 89 s on one H100.", "r²SCAN relaxation of carriers that the clean core traps, in the dipole's cell, with a search for lower electronic states, in our DFT code, 2 runs (576 atoms): 45 to 57 s each on one H100.", "dielectric-dependent r²SCAN hybrid single point of the defect in the dipole's cell, with a search for lower electronic states, in our DFT code (576 atoms): 144 s on one H100.", "dielectric-dependent r²SCAN hybrid single point of the host alone in the dipole's cell, with a search for lower electronic states, in our DFT code (576 atoms): 123 s on one H100.", "r²SCAN relaxation of the host alone in the perfect supercell, with a search for lower electronic states, in our DFT code (576 atoms): 36 s on one H100.", "r²SCAN relaxation of the defect in the perfect supercell, with a search for lower electronic states, in our DFT code, 3 runs (576 atoms): 44 to 54 s each on one H100.", "HSE06 single point of the defect in the perfect supercell, with a search for lower electronic states, in our DFT code (576 atoms): 105 s on one H100.", "HSE06 single point of the host alone in the perfect supercell, with a search for lower electronic states, in our DFT code (576 atoms): 92 s on one H100.", "dielectric-dependent r²SCAN hybrid single point of the defect in the perfect supercell, with a search for lower electronic states, in our DFT code (576 atoms): 142 s on one H100.", "dielectric-dependent r²SCAN hybrid single point of the host alone in the perfect supercell, with a search for lower electronic states, in our DFT code (576 atoms): 130 s on one H100."]}